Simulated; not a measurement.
{"material": "amorphous Ge₄₄Sb₂₅Se₃₁", "family": "infrared chalcogenide glasses", "design": {"base": "Ge", "second": "Se", "second_percent": 31, "third": "Sb", "third_percent": 25, "fourth": null, "fourth_percent": 0}, "nominal_atomic_percent": {"Ge": 44.0, "Sb": 25.0, "Se": 31.0}, "method": "One cell of this glass, which learned potentials quenched from the melt and DFT then relaxed. One cell's values scatter about the glass's. The melts were cooled under a load, which was chosen to bring six trial glasses near their measured densities. So fast a quench leaves more disorder than a real glass has, and the composition may really crystallise or unmix. VASP then calculated the cells in r²SCAN+rVV10 at one k-point, without spin. A cell counts as relaxed if no force is over 0.15 eV/Å. A learned potential proposes how the ions follow a strain or a field, and directions in which it slides are pinned. That can leave one cell's modulus a fifth too high. The moduli are Voigt's averages, an upper bound. Neighbours are counted within 0.4 Å of the sum of their covalent radii but not across four-membered rings, and their means are over the atoms. The mean bond length averages each kind of bond's median. The formation energy is from the elements' crystals and molecules, whose runs had their own cutoff and k-meshes, with no correction. The electrons' responses are plain r²SCAN's. The spectrum is of independent electrons on a finer mesh, with the empty bands raised by HSE06's shift. Tauc's line is fitted where α is 100,000 to 400,000 per cm. The index is at 1550 nm, from that spectrum alone. The index leaves out the defects' absorption, below the Tauc gap or under 0.25 eV in r²SCAN. A nearly gapless cell's index can be a fifth from the others'.", "check_against_measurements": {"summary": "Against measurements on chalcogenide films and glasses, this method's mean error, and its root-mean-square error in a change, were: density 3% low and 4% (32 cases, and 1 with no value); Young's modulus 14% low and 20% (32 cases); index 7% high and 11% (18 cases); dielectric constant κ 4% high and 24% (8 cases, and 2 with no value); Tauc gap 22% low and 29% (27 cases). Over amorphous materials of all sorts, they were 1% high and 2% for 50 bond lengths, and 1% high and 13% for 53 coordination numbers. Between like materials the Tauc gap did no better than predicting no change. There were too few cases to judge dielectric constant κ. No formation energy or thermal conductivity was compared.", "properties": {"density": {"bar": "met", "least_change_taken_as_resolved": "10%"}, "Young's modulus": {"bar": "missed, with an error in a change of 20%, against a bar of 13% and 44% for predicting no change", "least_change_taken_as_resolved": "22%"}, "refractive index": {"bar": "missed, with an error in a change of 11%, against a bar of 3.5% and 22% for predicting no change", "least_change_taken_as_resolved": "13%"}, "mean bond length": {"bar": "missed, with an error in a change of 2.7% among films, against a bar of 2% and 22% for predicting no change", "least_change_taken_as_resolved": "4%"}, "mean coordination number": {"bar": "missed, with an error in a change of 13% (15% among films), against a bar of 10% and 69% for predicting no change", "least_change_taken_as_resolved": "17%"}}, "failed": {"Tauc gap, between like materials": "an error in a change of 29%, against a bar of 9% and 24% for predicting no change"}}, "atoms_in_the_cell": {"Ge": 43, "Sb": 24, "Se": 30}, "density_g_per_cm3": 5.134, "youngs_modulus_gpa": 34.621, "mean_coordination": 3.216, "mean_bond_length_angstrom": 2.578, "formation_energy_ev_per_atom": -0.004, "refractive_index": 4.49, "tauc_gap_ev": 0.364, "bulk_modulus_gpa": 25.231, "shear_modulus_gpa": 13.616, "hse06_gap_between_levels_at_gamma_ev": 0.597, "failures": ["It gave no response to a field. The electrons didn't reach self-consistency."], "structure_from_the_learned_potential": {"cubic_cell_side_angstrom": 13.946, "positions_angstrom": {"Ge": [[13.506, 3.821, 3.003], [6.971, 9.187, 0.642], [3.404, 1.387, 6.937], [4.674, 5.108, 10.964], [13.3, 7.39, 1.415], [6.126, 6.359, 3.731], [3.578, 1.395, 4.463], [11.528, 10.559, 9.268], [9.575, 0.78, 3.438], [5.176, 8.955, 9.883], [13.863, 2.363, 6.6], [3.514, 9.952, 2.789], [6.916, 11.459, 1.476], [5.135, 1.169, 11.031], [5.78, 7.22, 11.557], [10.126, 9.789, 0.561], [10.637, 13.638, 6.642], [3.996, 10.4, 13.111], [3.132, 8.114, 8.882], [5.747, 0.361, 3.809], [5.64, 3.284, 12.292], [2.941, 0.007, 11.783], [8.185, 7.279, 11.873], [13.584, 7.705, 9.796], [6.37, 7.252, 7.125], [10.853, 4.883, 10.245], [12.476, 12.206, 5.723], [13.724, 1.781, 0.036], [3.972, 3.647, 3.531], [8.151, 13.306, 6.414], [0.024, 8.515, 7.482], [1.778, 7.861, 10.897], [0.459, 13.909, 5.79], [6.307, 11.883, 3.8], [5.081, 4.443, 8.624], [8.733, 5.564, 13.582], [2.388, 5.63, 3.617], [1.667, 9.907, 12.312], [13.089, 4.407, 5.393], [1.701, 13.92, 3.598], [11.186, 1.066, 11.926], [11.157, 4.395, 2.487], [5.926, 13.202, 0.12]], "Sb": [[3.849, 6.284, 7.084], [10.87, 13.924, 9.333], [9.659, 7.238, 9.686], [8.894, 1.179, 13.277], [4.868, 7.684, 0.095], [11.352, 5.858, 0.282], [13.399, 9.72, 13.913], [7.107, 13.426, 11.679], [10.32, 3.519, 8.003], [1.793, 11.749, 10.296], [10.722, 5.641, 4.804], [0.326, 11.608, 2.175], [12.482, 7.832, 3.989], [0.655, 6.599, 5.535], [4.271, 3.786, 0.78], [8.284, 3.563, 11.833], [5.651, 1.63, 8.358], [11.77, 9.772, 6.68], [0.726, 3.659, 10.748], [6.496, 5.535, 1.203], [1.104, 5.28, 1.305], [2.338, 5.612, 12.142], [11.631, 8.761, 11.192], [12.194, 3.601, 12.365]], "Se": [[11.001, 1.641, 5.314], [8.304, 9.592, 12.565], [6.167, 1.191, 1.549], [2.01, 9.838, 7.649], [13.189, 12.3, 9.439], [6.31, 12.92, 7.813], [7.499, 7.738, 5.057], [12.763, 13.667, 13.18], [8.721, 8.255, 1.975], [7.362, 5.356, 8.279], [9.177, 12.034, 1.125], [6.887, 9.29, 8.283], [2.027, 1.983, 12.933], [4.735, 11.137, 10.795], [8.308, 11.437, 4.953], [2.167, 13.344, 7.367], [9.425, 2.871, 2.042], [12.604, 2.239, 8.653], [13.877, 1.441, 2.536], [4.416, 10.936, 4.802], [9.46, 11.705, 9.632], [8.8, 1.688, 8.992], [2.001, 3.257, 7.49], [11.984, 11.951, 3.358], [3.959, 7.491, 3.732], [1.275, 9.866, 3.828], [7.561, 1.366, 5.069], [13.126, 5.437, 9.199], [5.803, 4.34, 4.922], [3.525, 12.76, 13.915]]}}, "structure_relaxed_by_dft": {"cubic_cell_side_angstrom": 13.962, "positions_angstrom": {"Ge": [[13.362, 3.861, 3.018], [7.024, 9.094, 0.568], [3.354, 1.332, 6.892], [4.602, 5.023, 10.903], [13.258, 7.449, 1.491], [6.056, 6.277, 3.749], [3.591, 1.228, 4.421], [11.522, 10.581, 9.496], [9.571, 0.813, 3.337], [5.144, 8.936, 9.889], [13.774, 2.354, 6.456], [3.373, 9.893, 2.756], [6.845, 11.355, 1.41], [5.022, 1.048, 11.004], [5.692, 7.149, 11.538], [10.097, 9.881, 0.379], [10.61, 13.662, 6.569], [4.044, 10.373, 13.046], [3.102, 8.111, 8.872], [5.755, 0.201, 3.726], [5.543, 3.185, 12.248], [2.762, 0.012, 11.764], [8.128, 7.228, 11.709], [13.54, 7.61, 9.841], [6.297, 7.183, 7.119], [10.886, 4.826, 10.309], [12.438, 12.215, 5.715], [13.703, 1.841, 0.17], [3.909, 3.467, 3.376], [8.136, 13.253, 6.343], [13.83, 8.479, 7.551], [1.761, 7.763, 10.896], [0.405, 13.908, 5.724], [6.276, 11.747, 3.764], [4.914, 4.388, 8.545], [8.707, 5.497, 13.383], [2.237, 5.393, 3.555], [1.685, 9.789, 12.318], [13.139, 4.551, 5.41], [1.635, 13.873, 3.527], [11.289, 1.05, 11.934], [10.976, 4.426, 2.558], [5.875, 13.134, 0.085]], "Sb": [[3.728, 6.33, 7.01], [10.751, 0.012, 9.243], [9.691, 7.146, 9.566], [8.889, 1.138, 13.203], [4.924, 7.567, 0.119], [11.198, 5.918, 0.35], [13.409, 9.669, 13.88], [7.09, 13.372, 11.689], [10.351, 3.487, 8.038], [1.681, 11.604, 10.261], [10.708, 5.647, 4.928], [0.217, 11.577, 2.104], [12.302, 7.96, 4.033], [0.624, 6.858, 5.464], [4.38, 3.936, 0.72], [8.17, 3.453, 11.723], [5.577, 1.601, 8.357], [11.691, 9.865, 6.892], [0.668, 3.571, 10.869], [6.68, 5.516, 1.256], [0.884, 5.242, 1.194], [2.297, 5.53, 12.167], [11.543, 8.563, 11.26], [12.141, 3.641, 12.529]], "Se": [[10.955, 1.692, 5.261], [8.214, 9.585, 12.461], [6.218, 1.064, 1.514], [1.837, 9.902, 7.802], [13.089, 12.281, 10.139], [6.268, 12.903, 7.733], [7.427, 7.696, 5.051], [12.751, 13.696, 13.431], [8.864, 8.273, 1.896], [7.25, 5.258, 8.234], [9.1, 12.063, 1.062], [6.843, 9.228, 8.245], [2.01, 1.998, 13.06], [4.745, 11.127, 10.742], [8.302, 11.355, 4.907], [1.967, 13.441, 7.473], [9.177, 2.988, 2.097], [12.606, 2.176, 8.604], [13.73, 1.464, 2.668], [4.321, 10.879, 4.756], [9.406, 11.688, 9.614], [8.697, 1.629, 8.824], [1.952, 3.269, 7.175], [11.903, 11.886, 3.385], [3.851, 7.296, 3.524], [1.158, 9.893, 3.873], [7.548, 1.261, 4.965], [13.153, 5.332, 9.21], [5.663, 4.212, 4.847], [3.461, 12.726, 13.861]]}}, "run_times": ["melt and quench on a learned NEP in LAMMPS, and an anneal on PET-MAD-S 1.6, 6 runs (97 to 103 atoms): 957 to 1,499 s each on 4 vCPUs (AMD EPYC).", "r²SCAN+rVV10 relaxation in VASP, 6 runs (97 to 103 atoms): 545 to 1,735 s each on 16 vCPUs (AMD EPYC).", "r²SCAN response to a field in VASP, with no result: 9,550 s on 16 vCPUs (AMD EPYC).", "r²SCAN+rVV10 elastic constants in VASP, 6 runs (97 to 103 atoms): 728 to 1,429 s each on 16 vCPUs (AMD EPYC).", "HSE06 levels in VASP, 4 runs (97 to 103 atoms): 127 to 262 s each on 16 vCPUs (AMD EPYC).", "r²SCAN optical spectrum in VASP, 4 runs (97 to 103 atoms): 606 to 827 s each on 16 vCPUs (AMD EPYC).", "r²SCAN response to a field in VASP, 3 runs (97 to 103 atoms): 1,941 to 5,435 s each on 16 vCPUs (AMD EPYC).", "r²SCAN+rVV10 force constants in VASP, 2 runs (97 to 103 atoms): 530 to 867 s each on 16 vCPUs (AMD EPYC)."]}